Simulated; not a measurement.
{"formula": "CsNO2", "space_group": "P3_121", "property": "point defect", "of": {"defect": "interstitial Li"}, "method": {"name": "HSE06 supercell at one k-point, with the atoms held where r²SCAN left them after a search in PBEsol, and corrected for its size", "program": "VASP 6.6.1, with our DFT code for the band gap and the permittivities, and pydefect 0.10.1 for the correction"}, "notes": ["Charges from +1 to −1 were calculated, in a supercell of 48 atoms whose images lie 9.9 Å apart. There, at one mean-value k-point, away from Γ, VASP relaxed seven defect structures with PBEsol, and then, with r²SCAN, the best at each charge that the defect held. A relaxation stops, often at its first step in the second functional, once it is predicted to gain under 4 meV more in the first or 8 meV in the second, and that gain is counted. One that runs out of steps may have up to 50 meV left. The size correction (after Kumagai and Oba) uses a static permittivity of 6.1 to 6.8 by axis.", "Only its likeliest places were calculated, so a lower one may have been missed.", "The remaining notes are on the crystal's structure and ground state.", "The gap in r²SCAN is typically 20 to 30% too narrow, by our tests."], "caution": "Some of these results are doubtful; see the notes after them.", "structure": {"cell": {"a": 5.934, "c": 7.889}, "sites": [["Cs", "3a", 0.303, 0, "1/3"], ["N", "3b", 0.3166, 0, "5/6"], ["O", "6c", 0.1087, 0.4847, 0.0524]], "relaxed_in": "r²SCAN", "starting_structure": "a calculated one from the Materials Project"}, "values": {"stable_charges": null, "transition_levels": null}, "ground_state": {"method": "r²SCAN", "program": "our DFT code", "energy_above_hull_meV_per_atom": 0, "magnetic_order": "none"}, "notes_on_the_results": {"notes": ["VASP then ran HSE06 on two of the defect's structures and on the perfect cell, with the atoms held. Those are the states that were stable in r²SCAN or might become so, and the hybrid hasn't tested any other charge. The valence-band top is the perfect cell's highest level, moved by r²SCAN's step from its k-point to the true top, and the gap of 4.3 eV is HSE06's by our DFT code.", "Its levels in HSE06 aren't settled, since not every run finished soundly.", "Counting from the valence-band top, the study from r²SCAN's energies, in the same gap, has (+1/0) at 2.85 eV.", "These further numbers aren't settled. HSE06 has only a state at a charge of +1, and so no level."], "on_the_method": {"known_error": "This sort of defect wasn't checked systematically, but donors' levels deeper than 0.1 eV were 0.3 eV from measured ones on average, and anion vacancies' 0.5 eV."}}, "run_times": {"this_property": ["Our DFT code, r²SCAN single point (12 atoms, 36 k-points): 9 s on 4 vCPUs (Intel Xeon).", "Our DFT code, HSE06 single point with band energies (12 atoms, 36 k-points, bands at 3 k-points): 27 s on 16 vCPUs (AMD EPYC).", "Our DFT code, r²SCAN single point with band energies (12 atoms, 100 k-points, bands at 4 k-points): 20 s on 4 vCPUs (Intel Xeon).", "Our DFT code, r²SCAN DFPT Γ-point phonons, permittivity and Born charges with their ground state (12 atoms, 100 k-points, further k-points of its own for the field's response): 17 s on 16 vCPUs (AMD EPYC).", "pydefect, finite-size charge corrections, 8 runs: 2 to 3 s each on 4 vCPUs, summing to 18 s.", "Its runs, timed or not, include those on the perfect crystal, and the semilocal search for the defect's structures."]}}